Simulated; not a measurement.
{"formula": "PbIn2I8", "space_group": "C2/m", "property": "refractive index and optical absorption", "method": {"name": "r²SCAN+rVV10 by independent particles, moved to HSE06's gap, without excitons, local fields, phonons or spin–orbit coupling", "program": "dft", "known_error": "In our tests on 54 crystals with direct gaps over 1.2 eV, it missed the refractive index measured below the gap by 3% on average, while Abbe numbers were about a quarter too high, and absorption near the edge was often only half the measured."}, "notes": ["Local fields would lower the index and the absorption most for light polarised perpendicular to its chains. If p, d or f levels of Pb and I form a band edge, spin–orbit coupling mixes them, which can brighten a weak or forbidden transition, though not one that parity forbids, and can shrink the spread between polarisations.", "The onsets share the error of HSE06's gap. In our tests on 31 oxides and halides of Zn, Cd, Ga, In, Ge, Sn or Sb, HSE06's gap was nearly always narrower than the measured one, by 0.55 eV on average.", "In our tests on five halides of Tl or Pb, HSE06's gap with the coupling was 0.4 to 1.0 eV narrower than the measured one.", "The remaining notes are on the crystal's structure and ground state.", "Without spin–orbit coupling, the gap in r²SCAN+rVV10 of a halide of Tl or Pb is typically about 10% too narrow.", "With spin–orbit coupling a gap in r²SCAN+rVV10 is usually too narrow, so it needn't be nearer the real one than the gap without."], "caution": "Some of these results are doubtful; see the notes after them.", "values": {"refractive_index_at_long_wavelengths": 2.17, "electronic_permittivity": 4.71, "refractive_index_at_589_nm": 2.3, "refractive_index_at_589_nm_by_polarisation": {"along b": 2.23, "at 22° from c": 2.32, "at 19° from a": 2.36}, "birefringence_at_long_wavelengths": 0.101, "birefringence_at_589_nm": 0.124, "abbe_number": null, "onset_of_direct_absorption_at_1_per_μm_eV": 2.8, "onset_above_band_gap_eV": 0.21, "onset_of_direct_absorption_at_10_per_μm_eV": 3.59, "direct_absorption_at_589_nm_per_μm": 0, "efficiency_of_an_ideal_solar_cell_0.5_μm_thick_by_direct_absorption_percent": 6.3}, "structure": {"cell": {"a": 15.471, "b": 8.683, "c": 7.228, "beta": 93.08}, "sites": [["Pb", "2a", 0, 0, 0], ["In", "4i", 0.1791, 0, 0.616], ["I", "4i", 0.1842, 0, 0.2363], ["I", "4i", 0.3433, 0, 0.7577], ["I", "8j", 0.0853, 0.2498, 0.7353]], "relaxed_in": "r²SCAN+rVV10", "starting_structure": "a calculated one from the Open Quantum Materials Database"}, "ground_state": {"method": "r²SCAN+rVV10", "program": "dft", "energy_above_hull_meV_per_atom": 28, "magnetic_order": "none"}, "notes_on_the_results": {"notes": ["Every transition is moved up by 0.58 eV, which makes the least direct gap 2.74 eV, as in HSE06. The band gap in HSE06 is 2.58 eV, and without phonons nothing is absorbed between the two.", "The transition across r²SCAN+rVV10's least direct gap, at Γ, is weak: its Kane energy 2|p|²/m is 0.50 eV, as a mean over polarisations. That is summed over the 2 transitions within about 0.03 eV of the lowest. The first transition at that point whose mean Kane energy is 1 eV or more lies 0.32 eV higher.", "Some polarisation reaches 1 per μm at 2.75 eV, and at 3.03 eV all of them do, a spread of 0.28 eV. The first polarisation lies along b and the last at 9° from a, 90° apart.", "Up to 10 eV, the mean ε₂, smoothed by 0.1 eV, has peaks of 2.2 at 3.8 eV, 7.6 at 4.9 eV and 5.1 at 8.2 eV.", "The mean index rises by 0.1240 from 656 to 486 nm, for an Abbe number of 10.5, which doesn't count, since the crystal absorbs at or near those wavelengths.", "Sunlight (AM1.5G) offers 5.2 mA/cm² above the band gap of 2.58 eV, of which a film 500 nm thick on a mirror, with no reflection at its front, absorbs 3.0 by direct transitions. With only the radiative loss of a perfect absorber with that gap, a film's efficiency would be 6.3%.", "Spin–orbit coupling, which is left out, narrows the least direct gap by 0.28 eV, and may move the onsets by as much.", "The remaining notes are on the crystal's structure and ground state.", "The crystal's relaxation moved far from the starting structure."]}, "run_times": {"this_property": ["HSE06 single point with band energies (11 atoms, 30 k-points, bands at 6 k-points): 48 s on 32 vCPUs (Intel Xeon).", "r²SCAN+rVV10 single point with independent-particle optics (11 atoms, 48 k-points, 24-point k-mesh for the optics, 168 bands, k·p interpolation between the k-points): 2.0 min on 4 vCPUs (Intel Xeon).", "r²SCAN+rVV10 single point with independent-particle optics (11 atoms, 48 k-points, 1 k-point for the optics, 26 empty bands): 88 s on 4 vCPUs (Intel Xeon).", "Together these used 39 vCPU-minutes."]}}